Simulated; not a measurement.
{"formula": "InAlI4", "space_group": "P2_1/m", "property": "electric field gradients and quadrupole couplings", "method": {"name": "r²SCAN+rVV10", "program": "dft", "known_error": "In our tests on 74 crystals, 83 quadrupole couplings of various elements lay typically 10% from the measured ones, and within 25% four times in five, though small ones can be far off."}, "notes": ["The gradients are for atoms at rest. Vzz is the tensor's principal value of largest size. A coupling is the size of eQVzz/h, for the isotope's tabulated quadrupole moment Q (Stone, IAEA, INDC(NDS)-0833, 2021). A site's number counts its element's sites in the structure's order.", "Spin–orbit coupling is left out, which can move the gradients at and beside In and I. In our tests it moved some heavy elements' by next to nothing, and Bi's in Bi₂Se₃ by over half.", "The remaining notes are on the crystal's structure and ground state.", "The gap of a halide in r²SCAN+rVV10 is typically 25 to 35% too narrow, by our tests.", "With spin–orbit coupling a gap in r²SCAN+rVV10 is usually too narrow, so it needn't be nearer the real one than the gap without."], "caution": "Some of these results are doubtful; see the notes after them.", "structure": {"cell": {"a": 7.081, "b": 11.661, "c": 12.005, "beta": 96.15}, "sites": [["In", "4f", 0.0924, 0.0186, 0.2985], ["Al", "2e", 0.0675, 0.25, 0.0272], ["Al", "2e", 0.2777, 0.25, 0.5572], ["I", "2e", 0.3993, 0.25, 0.3631], ["I", "2e", 0.8271, 0.25, 0.1719], ["I", "2e", 0.8826, 0.25, 0.8333], ["I", "2e", 0.9169, 0.25, 0.5117], ["I", "4f", 0.2741, 0.0718, 0.0525], ["I", "4f", 0.3873, 0.0693, 0.6633]], "relaxed_in": "r²SCAN+rVV10", "starting_structure": "a calculated one from the Materials Project"}, "values": {"sites": {"In": {"Vzz_1e21_V_per_m2": 2.4, "asymmetry": 0.86, "isotope": "115In", "quadrupole_coupling_size_MHz": 44.8, "highest_NQR_line_MHz": 7.0}, "Al1": {"Vzz_1e21_V_per_m2": 0.34, "asymmetry": 0.26, "isotope": "27Al", "quadrupole_coupling_size_MHz": 1.21, "highest_NQR_line_MHz": 0.359}, "Al2": {"Vzz_1e21_V_per_m2": 0.52, "asymmetry": 0.28, "isotope": "27Al", "quadrupole_coupling_size_MHz": 1.84, "highest_NQR_line_MHz": 0.544}, "I1": {"Vzz_1e21_V_per_m2": 37.3, "asymmetry": 0.12, "Vzz_axis": "towards a neighbouring Al", "isotope": "127I", "quadrupole_coupling_size_MHz": 620, "highest_NQR_line_MHz": 185}, "I2": {"Vzz_1e21_V_per_m2": 36.1, "asymmetry": 0.24, "Vzz_axis": "towards a neighbouring Al", "isotope": "127I", "quadrupole_coupling_size_MHz": 600, "highest_NQR_line_MHz": 178}, "I3": {"Vzz_1e21_V_per_m2": 39.9, "asymmetry": 0.43, "Vzz_axis": "towards a neighbouring Al", "isotope": "127I", "quadrupole_coupling_size_MHz": 663, "highest_NQR_line_MHz": 192}, "I4": {"Vzz_1e21_V_per_m2": 39.4, "asymmetry": 0.27, "Vzz_axis": "towards a neighbouring Al", "isotope": "127I", "quadrupole_coupling_size_MHz": 655, "highest_NQR_line_MHz": 194}, "I5": {"Vzz_1e21_V_per_m2": 40.5, "asymmetry": 0.53, "Vzz_axis": "towards a neighbouring Al", "isotope": "127I", "quadrupole_coupling_size_MHz": 673, "highest_NQR_line_MHz": 192}, "I6": {"Vzz_1e21_V_per_m2": 42.1, "asymmetry": 0.4, "Vzz_axis": "towards a neighbouring Al", "isotope": "127I", "quadrupole_coupling_size_MHz": 701, "highest_NQR_line_MHz": 204}}}, "ground_state": {"method": "r²SCAN+rVV10", "program": "dft", "energy_above_hull_meV_per_atom": 0, "magnetic_order": "none"}, "notes_on_the_results": {"notes": ["By Löwdin's projections, I3's p orbital along the axis of Vzz holds 1.53 electrons, and the two across it 1.84 each on average; I5's p orbital along the axis of Vzz holds 1.54 electrons, and the two across it 1.85 each on average; I6's p orbital along the axis of Vzz holds 1.53 electrons, and the two across it 1.85 each on average. These counts move charge from anions to cations, so they compare only between sites with like neighbours, and to about 0.03 electron. In our tests such counts followed large changes of a gradient, but not always those of about 10%.", "Where the asymmetry is near 1, Vzz's sign and axis say little.", "The remaining notes are on the crystal's structure and ground state.", "The ground state's band edges weren't searched for again with spin–orbit coupling, so its gap with that may be too wide."]}, "run_times": {"this_property": ["r²SCAN+rVV10 single point with electric field gradients (24 atoms, 54 k-points): 40 s on 16 vCPUs (AMD EPYC).", "r²SCAN+rVV10 single point (24 atoms, 54 k-points): 45 s on 16 vCPUs (AMD EPYC).", "Together these used 23 vCPU-minutes."]}}